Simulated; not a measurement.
{"formula": "KTa3O6(TeO3)2", "space_group": "Pbcm", "property": "band gap", "method": {"name": "HSE06, without phonons or spin–orbit coupling, but for the values that name the coupling", "program": "dft"}, "notes": ["HSE06's band edges were sought on its k-mesh, at points where the ground state's bands lie at or near their edges, and where its own levels pointed to a narrower gap. So a place that symmetry doesn't fix is usually taken from those bands, and is only rough.", "The change that spin–orbit coupling makes to the gap is from HSE06 made self-consistent with it.", "Coordinates of k are in the reciprocal axes of the conventional cell."], "values": {"band_gap_eV": 4.4, "gap_type": "indirect", "valence_top_at": "zone-boundary point k = (0.5, 0, 0)", "conduction_bottom_at": "near k = (0.1, 0, 0)", "least_direct_gap_eV": 4.5, "least_direct_gap_at": "zone-boundary point k = (0.5, 0, 0)", "band_gap_with_spin_orbit_eV": 4.33, "least_direct_gap_with_spin_orbit_eV": 4.49}, "structure": {"cell": {"a": 3.942, "b": 15.01, "c": 17.519}, "sites": [["K", "4d", 0.2217, 0.0717, 0.25], ["Ta", "4d", 0.2549, 0.794, 0.25], ["Ta", "8e", 0.2518, 0.65, 0.0695], ["Te", "8e", 0.3779, 0.0861, 0.5976], ["O", "4c", 0.7082, 0.25, 0], ["O", "4d", 0.2171, 0.3017, 0.25], ["O", "8e", 0.2181, 0.1451, 0.0673], ["O", "8e", 0.283, 0.5668, 0.5234], ["O", "8e", 0.2886, 0.6033, 0.6737], ["O", "8e", 0.2887, 0.7077, 0.1682], ["O", "8e", 0.297, 0.5314, 0.1295]], "relaxed_in": "r²SCAN", "starting_structure": "a calculated one from the Materials Project"}, "ground_state": {"method": "r²SCAN", "program": "dft", "energy_above_hull_meV_per_atom": 0, "band_gap_eV": 3.43, "band_gap_with_spin_orbit_eV": 3.36, "magnetic_order": "none"}, "notes_on_the_results": {"on_the_method": {"known_error": "In our tests on 35 oxides of early transition metals to which it gave over 4 eV, HSE06's gap was always wider than the measured one, mostly an edge of absorption, by 1.0 eV on average."}}, "run_times": {"this_property": ["HSE06 single point with band energies, 2 runs (72 atoms, 6 k-points): 75 s (bands at 7 k-points) and 98 s (bands at 3 k-points) on 32 vCPUs (Intel Xeon).", "HSE06+SOC single point with band energies (72 atoms, 6 k-points, bands at 3 k-points): 16 min on 32 vCPUs (Intel Xeon).", "Together these used 10 vCPU-hours."]}}